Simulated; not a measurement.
{"material": "amorphous Al₀.₈Nb₀.₂O₁.₇ on Si", "family": "amorphous insulators on silicon, germanium and other cubic channels", "design": {"channel": "Si", "host": "Al", "guest": "Nb", "share": 0.2, "nitrogen": 0}, "what": "one cell of amorphous Al₀.₈Nb₀.₂O₁.₇", "formula": "Al35Nb9O75", "method": "Quenched from the melt with the learned potential PET-MAD, which also gave the vibrations, and relaxed with its cell in r²SCAN (our DFT code). The gap with vibrations is from one snapshot, so its difference from the gap at rest is noisy. A gap is at Γ. It passes over one filled level for every 20 anions, and up to as many empty ones that are spread over fewer than ten atoms. Our DFT code is version 0.2.0, and VASP is version 6.6.1, in our patched build r10. PET-MAD gives forces in two ways, as the gradient of its energy and by a quicker direct prediction, which needn't agree with it. This cell was quenched with the gradient, and the glasses in the method's own check against measurements with the direct forces. The optical permittivity is from r²SCAN in VASP.", "check_against_measurements": {"summary": "This method failed its check, against internal photoemission from one group on 12 channels and photoemission from seven groups on silicon. Between channels, a change in the insulator's conduction edge over the channel's valence edge was 0.68 eV off (root mean square), where 0.5 was allowed and predicting no change gives 0.70. A change of insulator was 0.69 eV off for electrons, against 0.64, and 0.87 for holes, against 0.92. Without silica, both were about twice as far off as predicting no change. Against internal photoemission, the conduction edges of insulators other than silica lay 0.5 eV too low on silicon, on average, and 0.5 eV too high on germanium. Barriers for holes were 0.7 eV too high on average, and Al₂O₃'s and HfO₂'s on silicon 0.9 to 2.3 eV too high. Nine of the alloy channels weren't compared, SiGe among them. The channel's gap, which the barrier for electrons subtracts, is unchecked, as are the density, the permittivity and the bonds.", "properties": {}}, "caveats": ["By our own rule, a cell is partly crystallised if its cations' strongest Bragg peak is over half a perfect crystal's. Glassy ones have 0.15 to 0.4 of it, and some lie between.", "The hybrid's gaps of these glasses can miss those of real films by about 2 eV either way. Silica's is 9.9 eV against a measured 8.9 (Afanas'ev and Stesmans, 2000)."], "quench_ps": 14.1, "partly_crystallised": false, "density_g_cm3": 3.329, "optical_permittivity_zz": 2.995, "gap_ev": {"r2scan": 4.122, "hse06": 5.287, "dielectric_dependent_pbe0": 6.888, "dielectric_dependent_pbe0_with_vibrations": 6.483}, "cations": {"Al": {"anions_around": 4.429, "median_bond_angstrom": 1.798}, "Nb": {"anions_around": 5.667, "median_bond_angstrom": 1.959}}, "largest_force_left_ev_angstrom": 0.019, "structure_from_learned_potential": {"lattice_angstrom": [[11.462, 0.0, 0.0], [0.0, 11.462, 0.0], [0.0, 0.0, 11.462]], "sites_fractional": [["O", 0.7042, 0.28, 0.9514], ["O", 0.65, 0.6027, 0.3969], ["O", 0.6489, 0.0435, 0.3093], ["O", 0.1897, 0.527, 0.8437], ["Al", 0.7879, 0.5391, 0.7141], ["O", 0.8107, 0.4936, 0.5646], ["Al", 0.0296, 0.6606, 0.3576], ["O", 0.9414, 0.0994, 0.854], ["Al", 0.075, 0.1623, 0.9087], ["O", 0.469, 0.4053, 0.3114], ["O", 0.4926, 0.8048, 0.2843], ["O", 0.677, 0.6477, 0.6389], ["Al", 0.5731, 0.6116, 0.8313], ["O", 0.1976, 0.9814, 0.4879], ["Al", 0.7149, 0.8575, 0.9481], ["O", 0.3848, 0.9637, 0.1265], ["Al", 0.7101, 0.5432, 0.1015], ["Al", 0.2323, 0.6538, 0.4979], ["Al", 0.7649, 0.6399, 0.4972], ["Al", 0.6577, 0.1626, 0.6358], ["Nb", 0.7074, 0.8083, 0.6738], ["O", 0.5779, 0.5926, 0.1962], ["Nb", 0.9093, 0.0419, 0.7075], ["Al", 0.9835, 0.1036, 0.1752], ["O", 0.1124, 0.0033, 0.2217], ["Al", 0.2757, 0.2662, 0.5867], ["Nb", 0.8418, 0.8331, 0.1885], ["O", 0.9842, 0.7964, 0.2751], ["Al", 0.9679, 0.3278, 0.7304], ["O", 0.2325, 0.3872, 0.2681], ["O", 0.0469, 0.2163, 0.2751], ["Al", 0.7057, 0.3411, 0.7996], ["O", 0.6134, 0.569, 0.986], ["O", 0.6547, 0.7501, 0.8461], ["O", 0.6048, 0.2149, 0.7736], ["O", 0.4272, 0.9756, 0.446], ["Al", 0.9696, 0.5014, 0.5144], ["Al", 0.3256, 0.6162, 0.7886], ["O", 0.6512, 0.4855, 0.7785], ["O", 0.2682, 0.5883, 0.0845], ["O", 0.64, 0.8536, 0.0873], ["O", 0.2486, 0.6032, 0.6472], ["Al", 0.1821, 0.5024, 0.1767], ["Al", 0.9464, 0.7923, 0.7633], ["O", 0.0352, 0.5787, 0.9918], ["O", 0.9002, 0.6151, 0.4222], ["O", 0.0516, 0.5721, 0.2253], ["O", 0.1063, 0.5545, 0.4629], ["O", 0.1905, 0.0916, 0.8491], ["O", 0.8832, 0.6606, 0.7283], ["O", 0.1187, 0.7627, 0.4449], ["Al", 0.1708, 0.4794, 0.6945], ["Nb", 0.4455, 0.5766, 0.0513], ["O", 0.8212, 0.6473, 0.1472], ["O", 0.8195, 0.8829, 0.7916], ["O", 0.6702, 0.0092, 0.9203], ["O", 0.9372, 0.3619, 0.4522], ["O", 0.8749, 0.0001, 0.2255], ["O", 0.0538, 0.3141, 0.8616], ["O", 0.3174, 0.5892, 0.3866], ["Nb", 0.0062, 0.2052, 0.4408], ["Al", 0.0981, 0.444, 0.9372], ["O", 0.1274, 0.3917, 0.0786], ["O", 0.6483, 0.3683, 0.4227], ["Nb", 0.4315, 0.2669, 0.173], ["O", 0.4277, 0.4072, 0.0934], ["Al", 0.3265, 0.0012, 0.562], ["O", 0.7416, 0.2883, 0.633], ["O", 0.2457, 0.3531, 0.6995], ["O", 0.9977, 0.9135, 0.6707], ["O", 0.3722, 0.3438, 0.493], ["O", 0.8491, 0.4045, 0.7879], ["O", 0.1527, 0.2369, 0.495], ["O", 0.8498, 0.4475, 0.0619], ["O", 0.6813, 0.4049, 0.1842], ["O", 0.9667, 0.1935, 0.6412], ["Al", 0.43, 0.8037, 0.6527], ["Al", 0.3297, 0.4418, 0.3755], ["Al", 0.7828, 0.3387, 0.4936], ["Al", 0.9424, 0.5597, 0.1121], ["O", 0.2901, 0.2018, 0.1402], ["O", 0.8518, 0.8462, 0.0264], ["Al", 0.5102, 0.296, 0.4353], ["Al", 0.3189, 0.0603, 0.7833], ["O", 0.5395, 0.1836, 0.0853], ["Al", 0.4941, 0.8604, 0.1306], ["O", 0.4396, 0.0894, 0.873], ["Al", 0.2424, 0.9308, 0.1606], ["O", 0.5593, 0.166, 0.5192], ["O", 0.3298, 0.1332, 0.6388], ["O", 0.4582, 0.6772, 0.7306], ["Al", 0.611, 0.71, 0.2933], ["Nb", 0.5824, 0.1384, 0.9263], ["O", 0.1709, 0.8285, 0.072], ["Al", 0.6114, 0.4724, 0.3085], ["O", 0.2556, 0.8631, 0.3002], ["O", 0.4413, 0.7342, 0.0591], ["Nb", 0.1021, 0.9182, 0.3773], ["O", 0.7318, 0.8001, 0.299], ["O", 0.0284, 0.4474, 0.6524], ["O", 0.5656, 0.8738, 0.6334], ["O", 0.9922, 0.0379, 0.429], ["Al", 0.7779, 0.1127, 0.2892], ["O", 0.0653, 0.1676, 0.062], ["O", 0.352, 0.7728, 0.5189], ["O", 0.4629, 0.1914, 0.3255], ["Al", 0.1521, 0.2659, 0.1656], ["O", 0.7895, 0.7959, 0.5364], ["Al", 0.7718, 0.3161, 0.0896], ["Al", 0.3816, 0.8387, 0.3822], ["O", 0.2805, 0.7386, 0.8691], ["O", 0.4268, 0.547, 0.8893], ["O", 0.0502, 0.7823, 0.8691], ["Nb", 0.1567, 0.7134, 0.9644], ["O", 0.8206, 0.1931, 0.4158], ["O", 0.833, 0.1978, 0.1659], ["O", 0.7539, 0.0443, 0.6492], ["O", 0.3439, 0.9268, 0.6976], ["Al", 0.534, 0.0716, 0.3952]]}, "structure_after_r2scan": {"lattice_angstrom": [[11.519, -0.117, -0.231], [-0.117, 11.304, -0.271], [-0.231, -0.271, 11.43]], "sites_fractional": [["O", 0.7048, 0.2791, 0.9485], ["O", 0.6441, 0.5984, 0.4036], ["O", 0.6409, 0.0397, 0.2957], ["O", 0.1867, 0.539, 0.8513], ["Al", 0.7875, 0.5379, 0.7158], ["O", 0.8049, 0.4869, 0.5653], ["Al", 0.0198, 0.6633, 0.3677], ["O", 0.9394, 0.1033, 0.8396], ["Al", 0.073, 0.1632, 0.9062], ["O", 0.4687, 0.4054, 0.3101], ["O", 0.4924, 0.7985, 0.2904], ["O", 0.6809, 0.6479, 0.647], ["Al", 0.5758, 0.6094, 0.8356], ["O", 0.2022, 0.9901, 0.4831], ["Al", 0.7096, 0.8572, 0.9601], ["O", 0.3902, 0.9661, 0.1503], ["Al", 0.7154, 0.54, 0.1023], ["Al", 0.2247, 0.6525, 0.4981], ["Al", 0.7613, 0.6375, 0.5072], ["Al", 0.6535, 0.1541, 0.6297], ["Nb", 0.6984, 0.8174, 0.6781], ["O", 0.5808, 0.5896, 0.1966], ["Nb", 0.9088, 0.0413, 0.6895], ["Al", 0.981, 0.1037, 0.1731], ["O", 0.1141, 0.0038, 0.2222], ["Al", 0.2841, 0.2752, 0.5925], ["Nb", 0.833, 0.8298, 0.1901], ["O", 0.9774, 0.7983, 0.285], ["Al", 0.9662, 0.3285, 0.7338], ["O", 0.2363, 0.3713, 0.2702], ["O", 0.0473, 0.2193, 0.275], ["Al", 0.7061, 0.3373, 0.7965], ["O", 0.6201, 0.5712, 0.987], ["O", 0.658, 0.7529, 0.8477], ["O", 0.6034, 0.2061, 0.7681], ["O", 0.4259, 0.9724, 0.4433], ["Al", 0.962, 0.506, 0.5254], ["Al", 0.3312, 0.6219, 0.7913], ["O", 0.6512, 0.4823, 0.7765], ["O", 0.2915, 0.5804, 0.1128], ["O", 0.6478, 0.8596, 0.1014], ["O", 0.2465, 0.609, 0.6501], ["Al", 0.1962, 0.5142, 0.2105], ["Al", 0.9492, 0.7937, 0.7405], ["O", 0.0369, 0.5875, 0.9946], ["O", 0.8929, 0.6176, 0.4319], ["O", 0.0558, 0.5764, 0.236], ["O", 0.095, 0.5585, 0.475], ["O", 0.1869, 0.0946, 0.8443], ["O", 0.8997, 0.6505, 0.7112], ["O", 0.1207, 0.7667, 0.4487], ["Al", 0.1688, 0.4853, 0.6984], ["Nb", 0.4473, 0.5783, 0.056], ["O", 0.8291, 0.6461, 0.1511], ["O", 0.8289, 0.8853, 0.7766], ["O", 0.6685, 0.0029, 0.9187], ["O", 0.9341, 0.3631, 0.4523], ["O", 0.8756, 0.9991, 0.2256], ["O", 0.0587, 0.3172, 0.8636], ["O", 0.2846, 0.5759, 0.3668], ["Nb", 0.0097, 0.2107, 0.44], ["Al", 0.104, 0.4502, 0.9463], ["O", 0.128, 0.4043, 0.0888], ["O", 0.6504, 0.3598, 0.4151], ["Nb", 0.4273, 0.2618, 0.1619], ["O", 0.4392, 0.3992, 0.0842], ["Al", 0.3323, 0.0083, 0.5589], ["O", 0.7398, 0.2815, 0.6317], ["O", 0.2605, 0.3712, 0.7043], ["O", 0.998, 0.9129, 0.6516], ["O", 0.3809, 0.3458, 0.4964], ["O", 0.8491, 0.4056, 0.7908], ["O", 0.1566, 0.2471, 0.5005], ["O", 0.8554, 0.4438, 0.0647], ["O", 0.6877, 0.4047, 0.1838], ["O", 0.9659, 0.1965, 0.6342], ["Al", 0.4249, 0.8029, 0.6531], ["Al", 0.3342, 0.4324, 0.3774], ["Al", 0.7823, 0.3299, 0.4929], ["Al", 0.9516, 0.559, 0.1157], ["O", 0.2836, 0.2007, 0.1188], ["O", 0.8489, 0.8415, 0.0276], ["Al", 0.5117, 0.2928, 0.4314], ["Al", 0.3135, 0.0626, 0.7812], ["O", 0.5434, 0.1794, 0.0823], ["Al", 0.5014, 0.8655, 0.1438], ["O", 0.437, 0.0874, 0.8736], ["Al", 0.2447, 0.9311, 0.1672], ["O", 0.5564, 0.1622, 0.5095], ["O", 0.3345, 0.1411, 0.644], ["O", 0.4604, 0.6802, 0.7331], ["Al", 0.6106, 0.7068, 0.3037], ["Nb", 0.5843, 0.136, 0.9227], ["O", 0.1735, 0.8277, 0.0696], ["Al", 0.6138, 0.4666, 0.3064], ["O", 0.2501, 0.8529, 0.298], ["O", 0.452, 0.7394, 0.0575], ["Nb", 0.0998, 0.9193, 0.3735], ["O", 0.7317, 0.797, 0.3043], ["O", 0.0276, 0.4444, 0.6576], ["O", 0.5559, 0.8826, 0.6401], ["O", 0.9942, 0.0408, 0.4295], ["Al", 0.7731, 0.1081, 0.2825], ["O", 0.0575, 0.1675, 0.0593], ["O", 0.3554, 0.7587, 0.5121], ["O", 0.4554, 0.1884, 0.3165], ["Al", 0.1513, 0.2702, 0.1634], ["O", 0.772, 0.798, 0.5386], ["Al", 0.7754, 0.3132, 0.0901], ["Al", 0.3772, 0.8311, 0.3805], ["O", 0.282, 0.7468, 0.8692], ["O", 0.4283, 0.5487, 0.8898], ["O", 0.0499, 0.7987, 0.8554], ["Nb", 0.1489, 0.7214, 0.9476], ["O", 0.8206, 0.1867, 0.4135], ["O", 0.8296, 0.1924, 0.1628], ["O", 0.7488, 0.0357, 0.6392], ["O", 0.3374, 0.9278, 0.6898], ["Al", 0.5262, 0.0666, 0.3797]]}, "run_times": ["r²SCAN and HSE06 on the channel's crystal in our DFT code (8 atoms): 26 s on 16 vCPUs (Intel Xeon).", "melt and quench of the insulator on the channel with PET-MAD, 10 runs (239 atoms): 558 to 2,643 s each on 16 vCPUs (AMD EPYC, Intel Xeon).", "r²SCAN relaxation of the stack in our DFT code, 10 runs (239 atoms): 148 to 268 s each on 16 vCPUs (Intel Xeon).", "melt, quench and vibrations of the glass with PET-MAD, on its energy's gradient, 6 runs (119 atoms): 3,544 to 3,651 s each on 4 vCPUs (AMD EPYC).", "r²SCAN relaxation of the glass in our DFT code, 6 runs (119 atoms): 102 to 471 s each on 16 vCPUs (AMD EPYC, Intel Xeon).", "levels of the glass in our DFT code, once with HSE06 and twice with dielectric-dependent PBE0, 6 runs (119 atoms): 171 to 263 s each on 16 vCPUs (AMD EPYC)."]}